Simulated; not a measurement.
{"formula": "BaYCuTe3", "space_group": "P2_1/m", "property": "refractive index and optical absorption", "method": {"name": "r²SCAN+rVV10 by independent particles, moved to HSE06's gap, without excitons, local fields, phonons or spin–orbit coupling", "program": "dft", "known_error": "In our tests on 54 crystals with direct gaps over 1.2 eV, it missed the refractive index measured below the gap by 3% on average, while Abbe numbers were about a quarter too high, and absorption near the edge was often only half the measured."}, "notes": ["If p, d or f levels of Te form a band edge, spin–orbit coupling mixes them, which can brighten a weak or forbidden transition, though not one that parity forbids, and can shrink the spread between polarisations.", "The onsets share the error of HSE06's gap. In our tests on 80 compounds of Cu or Ag, HSE06 missed the measured gap by 0.35 eV on average, and was usually too narrow.", "The remaining notes are on the crystal's structure and ground state.", "r²SCAN+rVV10 puts Cu's and Ag's filled d levels too high, so such a compound's gap is typically 0.6 to 1.1 eV too narrow, and can close."], "caution": "Some of these results are doubtful; see the notes after them.", "values": {"refractive_index_at_long_wavelengths": 2.75, "electronic_permittivity": 7.55, "refractive_index_at_589_nm": 3.14, "refractive_index_at_589_nm_by_polarisation": {"at 37° from a": 2.98, "along b": 3.17, "at 52° from c": 3.26}, "birefringence_at_long_wavelengths": 0.126, "birefringence_at_589_nm": 0.278, "abbe_number": null, "onset_of_direct_absorption_at_1_per_μm_eV": 1.96, "onset_above_band_gap_eV": 0.93, "onset_of_direct_absorption_at_10_per_μm_eV": 2.7, "direct_absorption_at_589_nm_per_μm": 1.2, "efficiency_of_an_ideal_solar_cell_0.5_μm_thick_by_direct_absorption_percent": 13.6}, "structure": {"cell": {"a": 9.343, "b": 4.397, "c": 9.773, "beta": 105.12}, "sites": [["Ba", "2e", 0.1904, 0.25, 0.2472], ["Y", "2e", 0.6745, 0.25, 0.1575], ["Cu", "2e", 0.0754, 0.25, 0.5822], ["Te", "2e", 0.1053, 0.25, 0.864], ["Te", "2e", 0.552, 0.25, 0.8296], ["Te", "2e", 0.7845, 0.25, 0.4757]], "relaxed_in": "r²SCAN+rVV10", "starting_structure": "a calculated one from the Open Quantum Materials Database"}, "ground_state": {"method": "r²SCAN+rVV10", "program": "dft", "energy_above_hull_meV_per_atom": 27, "magnetic_order": "none"}, "notes_on_the_results": {"notes": ["Every transition is moved up by 0.47 eV, which makes the least direct gap 1.02 eV, as in HSE06. That is also its band gap.", "The transition across r²SCAN+rVV10's least direct gap, at Γ, is forbidden or nearly so: its Kane energy 2|p|²/m is under 0.01 eV. The first transition at that point whose mean Kane energy is 1 eV or more lies 1.56 eV higher.", "Direct absorption that is under 1 per μm, but can still matter in a thick piece, begins at the least direct gap of 1.02 eV.", "Some polarisation reaches 1 per μm at 1.67 eV, and at 2.18 eV all of them do, a spread of 0.51 eV. The first polarisation lies at 32° from c and the last along b, 90° apart.", "Up to 8 eV, the mean ε₂, smoothed by 0.1 eV, has peaks of 8.8 at 2.9 eV and 8.9 at 5.7 eV.", "Light of 589 nm lies above the direct gap, so the index there is the real part of a complex one, which we haven't tested and which can change fast with the wavelength. The mean index rises by 0.5463 from 656 to 486 nm, for an Abbe number of 3.9, which doesn't count, since the crystal absorbs at or near those wavelengths.", "Sunlight (AM1.5G) offers 46.9 mA/cm² above the band gap of 1.02 eV, of which a film 500 nm thick on a mirror, with no reflection at its front, absorbs 20.8. With only the radiative loss of a perfect absorber with that gap, a film's efficiency would be 13.6%.", "Spin–orbit coupling, which is left out, narrows the least direct gap by 0.16 eV, and may move the onsets by as much. The absorption at 589 nm could then be much stronger.", "The remaining notes are on the crystal's structure and ground state.", "The crystal lies 27 meV per atom above another structure of this formula, a measured one (COD 1522271) in space group Cmcm."]}, "run_times": {"this_property": ["HSE06 single point with band energies (12 atoms, 48 k-points, bands at 3 k-points): 26 s on 32 vCPUs (AMD EPYC).", "HSE06 single point (12 atoms, 48 k-points): 20 s on 32 vCPUs (AMD EPYC).", "r²SCAN+rVV10 single point with independent-particle optics (12 atoms, 80 k-points, 176 bands, k·p interpolation between the k-points): 39 s on 16 vCPUs (AMD EPYC).", "r²SCAN+rVV10 single point with independent-particle optics (12 atoms, 80 k-points, 1 k-point for the optics, 40 empty bands): 20 s on 16 vCPUs (AMD EPYC).", "Together these used 40 vCPU-minutes."]}}